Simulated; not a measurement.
{"formula": "YMg2Au4Al", "space_group": "R-3m", "property": "relaxed structure and formation energy", "method": {"name": "r²SCAN", "program": "our DFT code", "known_error": "On alloys and other crystals with few anions or none in our tests, it missed measured formation enthalpies by 0.05 eV per atom and volumes by 1.5% on average. Its competing phases and elements may have used any of our builds. Put on one zero, their energies agreed within 0.13 meV per atom in nine of ten, but about one magnetic run in fifty ended in another state."}, "notes": ["A learned potential took the relaxation's first steps, and DFT finished it. No distortion of lower symmetry was looked for, except any that an order of spins or orbitals brings, so the crystal may be unstable against one.", "The values with spin–orbit coupling rest on a further run, with no atom moved. All the others leave it out. In our tests on six compounds, our DFT code and VASP differed by 0.01 eV per atom on average in the coupling's effect on the formation energy.", "The hull is built from a list of measured and predicted phases of these elements, in the same method. Most of those were relaxed by a learned potential and then loosely by DFT, which in a few left the potential's cell as it was.", "In our tests the cohesive energies of 22 transition metals missed by 0.4 eV per atom on average, and a compound carries its elements' errors in proportion.", "The states at the Fermi level are averaged over about 0.1 eV.", "A label such as Au1 counts that element's sites, in the structure's order.", "The formation energy is relative to hcp Y (ferromagnetic in r²SCAN, unlike the real metal; the moments lower that metal by about 40 meV per Y atom), hcp Mg, fcc Au and fcc Al.", "Our list of phases has no other structure of this formula, so none was compared."], "structure": {"cell": {"a": 4.533, "c": 25.45}, "sites": [["Y", "3a", 0, 0, 0], ["Mg", "6c", 0, 0, 0.2422], ["Au", "6c", 0, 0, 0.1308], ["Au", "6c", 0, 0, 0.3945], ["Al", "3b", 0, 0, 0.5]], "relaxed_in": "r²SCAN", "before_relaxation": {"source": "a calculated one from the Alexandria database", "space_group": "R-3m", "cell": {"a": 4.595, "c": 25.351}, "sites": [["Y", "3a", 0, 0, 0], ["Mg", "6c", 0, 0, 0.244], ["Au", "6c", 0, 0, 0.1301], ["Au", "6c", 0, 0, 0.3926], ["Al", "3b", 0, 0, 0.5]]}}, "values": {"formation_energy_eV_per_atom": -0.648, "energy_above_hull_meV_per_atom": 75, "cohesive_energy_eV_per_atom": 3.75, "band_gap_eV": 0.0, "states_at_fermi_level_per_eV_per_atom": 0.33, "unenhanced_sommerfeld_coefficient_mJ_per_K2_per_mol_of_atoms": 0.78, "density_g_per_cm3": 10.47, "volume_Å3_per_atom": 18.87, "magnetic_order": "none", "formation_energy_with_spin_orbit_eV_per_atom": -0.665, "band_gap_with_spin_orbit_eV": 0.0, "states_at_fermi_level_with_spin_orbit_per_eV_per_atom": 0.34, "dimensions_of_bonding": 3, "is_polar": false, "nearest_neighbours_Å": {"Au–Al": 2.68, "Mg–Au": 2.73, "Y–Au": 3.05}, "neighbours": {"Y": "8 Au (6 at 3.05 and 2 at 3.33 Å) and 6 Mg at 3.50 Å", "Mg": "7 Au (3 at 2.73, 3 at 2.81 and 1 at 2.84 Å), 3 Al at 3.25 Å and 3 Y at 3.50 Å", "Au1": "3 Al at 2.77 Å, 4 Mg (3 at 2.81 and 1 at 2.84 Å), 6 Au (3 at 3.16 and 3 at 3.19 Å) and 1 Y at 3.33 Å", "Au2": "1 Al at 2.68 Å, 3 Mg at 2.73 Å, 3 Y at 3.05 Å and 3 Au at 3.16 Å", "Al": "8 Au (2 at 2.68 and 6 at 2.77 Å) [cube]"}, "lowest_mixture_of_other_formulas": [{"formula": "MgAu", "space_group": "Pm-3m", "share_of_atoms": 0.5, "formation_energy_eV_per_atom": -0.61, "structure_is_from": "the Materials Project"}, {"formula": "YAu2Al2", "space_group": "P4/nmm", "share_of_atoms": 0.312, "formation_energy_eV_per_atom": -0.786, "structure_is_by_analogy": true}, {"formula": "YAu2", "space_group": "I4/mmm", "share_of_atoms": 0.188, "formation_energy_eV_per_atom": -0.919, "structure_is_from": "the Materials Project"}], "energy_above_that_mixture_meV_per_atom": 75}, "notes_on_the_results": {"notes": ["No lower state came from starting with parallel spins."]}, "run_times": {"relaxation_and_ground_state": ["The learned potential PET-MAD, first guess at the structure, which DFT may not use (8 atoms): 12 s on 4 vCPUs (AMD EPYC).", "Our DFT code, r²SCAN single point, 5 runs (8 atoms): from 8 s (64 k-points, spin-polarised) to 14 s (722 k-points) on 4 vCPUs (AMD EPYC), summing to 54 s.", "Our DFT code, r²SCAN relaxation (8 atoms, 256 k-points, 6 steps): 19 s on 4 vCPUs (AMD EPYC).", "Our DFT code, r²SCAN single point with band energies (8 atoms, 338 k-points, bands at 156 k-points): 12 s on 16 vCPUs (AMD EPYC).", "Our DFT code, r²SCAN single point with density of states (8 atoms, 196 k-points, 1,568-point k-mesh for the density of states): 8 s on 16 vCPUs (AMD EPYC).", "Our DFT code, r²SCAN+SOC single point with density of states (8 atoms, 196 k-points, 1,568-point k-mesh for the density of states): 28 s on 16 vCPUs (AMD EPYC).", "Together these used 18 vCPU-minutes."]}}